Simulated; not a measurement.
{"formula": "ErMoO4Cl", "space_group": "C2/m", "property": "point defect", "of": {"defect": "Mo vacancy"}, "method": {"name": "r²SCAN supercell at one k-point, searched from several starting structures in PBEsol, corrected for its size, and set against HSE06's band edges", "program": "VASP 6.6.1, with our DFT code for the band edges and the permittivity, and pydefect 0.10.1 for the correction"}, "notes": ["Charges from +2 to −6 were calculated, in a supercell of 56 atoms whose images lie 9.9 Å apart. There, at one mean-value k-point, away from Γ, VASP relaxed 44 defect structures with PBEsol, and then, with r²SCAN, the best at each charge that the defect held. A relaxation stops, often at its first step in the second functional, once it is predicted to gain under 4 meV more in the first or 8 meV in the second, and that gain is counted. One that runs out of steps may have up to 50 meV left. The size correction (after Kumagai and Oba) uses a static permittivity of 8.2 to 10.2 by axis.", "Each charge's spin was chosen at a k-point that splits degenerate levels, and in PBEsol unless another came close there, so a higher one may be the true one. Only the nearest neighbours are listed, so longer bonds may be left out.", "The remaining notes are on the crystal's structure and ground state.", "Er is calculated as trivalent, with its 4f electrons held in the core, so their moment and levels are left out. Its PAW file is pslibrary's, regenerated with an added f projector that was set by agreement with VASP.", "The gap in r²SCAN is usually too narrow, but the 4f levels that are left out, above all Pr's and Tb's, can really lie inside a wide gap, and make the real one narrower still."], "caution": "Some of these results are doubtful; see the notes after them.", "structure": {"cell": {"a": 10.157, "b": 7.162, "c": 6.785, "beta": 107.41}, "sites": [["Er", "4i", 0.2229, 0, 0.1105], ["Mo", "4i", 0.3626, 0, 0.7314], ["O", "4i", 0.2954, 0, 0.4636], ["O", "4i", 0.4569, 0, 0.1989], ["O", "8j", 0.2006, 0.309, 0.1534], ["Cl", "4i", 0.0093, 0, 0.7645]], "relaxed_in": "r²SCAN", "starting_structure": "a calculated one from the Materials Project"}, "values": {"stable_charges": null, "transition_levels": null, "formation_energy_with_fermi_level_at_valence_band_top_eV": null, "formation_energy_with_fermi_level_in_mid_gap_eV": null}, "ground_state": {"method": "r²SCAN", "program": "our DFT code", "energy_above_hull_meV_per_atom": 0, "magnetic_order_without_4f_moments": "none"}, "notes_on_the_results": {"notes": ["The band edges are HSE06's, by our DFT code, 3.8 eV apart. Aligned by the mean electrostatic potential, HSE06's valence-band top lies 0.51 eV below r²SCAN's, and its conduction-band bottom 0.34 eV above r²SCAN's, whose gap is 2.91 eV with the supercell's settings. The 4f electrons of Er are held in the core, so any band edge, level or trapping that they would bring is left out. Unless it is said below, a deep level stays put while those edges move, so its depth changes by that edge's shift.", "The defect's levels aren't settled, since at a charge of −4 and −6 the whole cell rearranged. Started from the same rearrangement, the perfect supercell gains nothing that matters in PBEsol, so the rearrangement is the defect's own, and reaches too far for this cell.", "The study goes on without counting those runs of the defect, so none of the numbers below is settled. That leaves no calculated state at a charge of −6, though one there may be stable. It may lie far lower, so any formation energy below may be far too high, and any charge beyond those that were calculated is a guess. As the Fermi level rises through the gap, the defect's charge goes from +1 to −1, then −2, then −4. (+1/−1) lies 2.03 eV above the valence-band top and 1.73 eV below the conduction-band bottom. It takes more than one electron at once (negative U), and there the charge 0 lies 0.41 eV higher. (−1/−2) lies 2.65 eV above the valence-band top and 1.10 eV below the conduction-band bottom. (−2/−4) lies 3.29 eV above the valence-band top and 0.47 eV below the conduction-band bottom. It takes more than one electron at once (negative U), and there the charge −3 lies 0.25 eV higher.", "At a charge of −4, one O atom nearby moves 2.9 Å, into the empty site, and then has 1 O at 1.51 Å. At a charge of −2, with two unpaired electrons and 86% of the atoms' spin on two O, one O atom nearby moves 1.7 Å, into the empty site, and then has 1 O at 1.23 Å. At a charge of −1, with one unpaired electron and 83% of the atoms' spin on two O, one O atom nearby moves 2.0 Å, into the empty site, and then has 2 O at 1.31 to 1.41 Å. At a charge of +1, with one unpaired electron and 97% of the atoms' spin on four O, one O atom nearby moves 2.3 Å, into the empty site, and then has 2 O at 1.31 to 1.53 Å, while one other O atom moves 1.6 Å, and 4 atoms have between them formed 3 O–O bonds of 1.31 to 1.53 Å.", "Formation energy, not settled: 8.89 eV with the Fermi level in mid-gap (7.01 eV at the valence-band top and 5.27 eV at the conduction-band bottom), under the conditions of growth that favour the defect most, with a chemical potential, counted from the element at 0 K, of −3.16 eV for Mo, in equilibrium with Cl₂ gas at 1000 K and 1 bar, solid Er₂Mo₃O₁₂ (structure by analogy) and solid Er₂MoO₆ from the Materials Project. Under the conditions that favour it least, it costs 1.72 eV more.", "At a charge of 0 the defect can capture an electron from the conduction-band bottom, which frees 2.14 eV. Its luminescence isn't settled, since with the atoms held the charge of −1 didn't stay on the defect, so these numbers are only for information. The atoms then rearrange, by 12.5 amu^½ Å in mass-weighted distance, and give 2.33 eV to phonons, which is more than that, so it gives off no light. Of that relaxation, 0.12 eV is the correction for the cell's size, mostly for the ions' polarisation beyond it. The motion and its forces are only those within the cell. An atom moves by 1.5 Å or more, so that distance is too long if a like site lies nearer. By the forces that set off that motion, the phonons' mean energy is 17 meV, and so the Huang–Rhys factor is 134. The two states' parabolas cross 0.00 eV up, which is the classical barrier to capture without light. Any error in HSE06's gap passes into these energies. This capture is at the level (0/−1), 1.61 eV above the valence-band top and 2.14 eV below the conduction-band bottom. That isn't among the levels above, since the state at a charge of 0 misses being stable by 0.41 eV where it comes nearest. In that state, one O atom nearby moves 2.2 Å, into the empty site, and then has 2 O at 1.39 to 1.45 Å, while one other O atom moves 2.0 Å towards the site, and 4 atoms have between them formed 3 O–O bonds of 1.39 to 1.49 Å.", "At a charge of −2, −4 and −6 at least one starting structure didn't settle, or rearranged the whole cell, and is left out. At a charge of −4 or above, the vacancy's holes can bond the anions around it in many ways. So further starting structures brought those anions together, or moved one towards the empty site. The most promising new structures, if any, were also relaxed in r²SCAN, and count where it finds them clearly lower. A still lower one isn't ruled out.", "These further numbers aren't settled. States at a charge of −4 and −6 aren't counted, since the whole cell rearranged. If they are counted, then by r²SCAN's own states, at +2, +1, 0, −1, −2, −3, −4 and −6, (−2/−4) lies 0.77 eV below the conduction-band bottom, and the uncounted state at a charge of −6 misses being stable by 2.02 eV."], "on_the_method": {"known_error": "This sort of defect wasn't checked systematically, but donors' levels deeper than 0.1 eV were 0.4 eV from measured ones on average, and anion vacancies' 0.6 eV; formation energies were 0.5 eV off for Schottky and Frenkel pairs, nearly all in halides, and a like calculation of neutral oxygen vacancies was 0.8 eV off."}}, "run_times": {"this_property": ["Our DFT code, r²SCAN single point (14 atoms, 48 k-points): 9 s on 4 vCPUs (AMD EPYC).", "Our DFT code, HSE06 single point with band energies (14 atoms, 48 k-points, bands at 5 k-points): 2.3 min on 16 vCPUs (AMD EPYC).", "Our DFT code, r²SCAN single point with band energies (14 atoms, 84 k-points, bands at 4 k-points): 12 s on 4 vCPUs (AMD EPYC).", "Our DFT code, r²SCAN DFPT Γ-point phonons, permittivity and Born charges with their ground state (14 atoms, 48 k-points): 4.8 min on 16 vCPUs (AMD EPYC).", "pydefect, finite-size charge corrections, 48 runs: 2 to 7 s each on 4 vCPUs, summing to 2.4 min.", "Its runs, timed or not, include those on the perfect crystal, and any on an element, but not those behind its hull of competing phases."]}}